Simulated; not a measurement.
{"formula": "URuH5", "space_group": "Immm", "property": "orbital make-up of the electronic states", "method": {"name": "r²SCAN, with Löwdin's projections of the states", "program": "our DFT code", "known_error": "In our tests on 61 crystals, our DFT code and VASP agreed within 0.05 eV on a centre and 1 point on a share nine times in ten, but another choice of orbitals often changes a share by 10 to 60% of itself, and typically moves a centre by 0.1 eV, or by 0.3 for an early metal's d and 0.7 for a metal's p."}, "notes": ["Our DFT code projects the states on free atoms' orbitals, made orthogonal by Löwdin's method, and our own script averages over energy, so counts and shares are approximate.", "A shell's centre is the mean energy of the middle 80% of its filled states, over all its element's atoms, and its marks are the means around their 10% and 90% points. Its count includes its share of the bonds, so a formally empty shell has one too.", "Energies are from the Fermi level, and states are counted down to −12 eV, or −17 for U 6d. A shell may have gaps between its marks, so its centre is a mean and needn't be a level. Weight in a distant band can pull a mark far out, and the centre too.", "In reality the 5f states of U are much changed by spin–orbit coupling and by correlation, which are left out, so their figures are only a rough guide.", "Densities of states are of both spins, and are converged to about 5%, except beside narrow peaks and in dips. Those at the Fermi level are averaged over about 0.1 eV, so beside a steep edge they take in its tail.", "The rest of the states lies in shells that aren't named, such as most elements' outer s, or in no orbital, as between the atoms. Most metals' empty p shells aren't projected on, so their neighbours' counts and shares take in part of that weight.", "The d shell of U is wide enough to take in part of the neighbours' states, so its weight in the filled states and at the Fermi level can be too high.", "The remaining notes are on the crystal's structure and ground state.", "A partly filled 5f shell has several states in r²SCAN, and a calculation can end in one that is up to 0.1 eV per atom above the lowest, with another gap and another ranking of the magnetic orders. In our tests, r²SCAN's volumes for metals with moments on uranium ran from 4% too small to 7% too large.", "DFT can miss strong correlation in the 5f bands of uranium, so the real states at the Fermi level may be quite different.", "r²SCAN can give a metal moments that are too large, or that the real one lacks, and can choose the wrong order."], "caution": "The crystal's structure or ground state is in some doubt; see the notes after the results.", "values": {"filled_shells": {"U 6d": {"electrons_per_atom": 2.1, "centre_eV": -4.81, "lower_mark_eV": -7.0, "upper_mark_eV": -2.3}, "U 5f": {"electrons_per_atom": 3.0, "centre_eV": -0.6, "lower_mark_eV": -3.0, "upper_mark_eV": -0.1}, "Ru 4d": {"electrons_per_atom": 7.3, "centre_eV": -2.88, "lower_mark_eV": -6.5, "upper_mark_eV": -1.4}, "H 1s": {"electrons_per_atom": 1.0, "centre_eV": -5.24, "lower_mark_eV": -7.3, "upper_mark_eV": -2.8}}, "states_at_the_fermi_level_per_eV_per_atom": 0.34, "mean_states_per_eV_per_atom_in_ranges_from_the_fermi_level": {"−1.5 to 0 eV": 0.3, "−0.3 to 0 eV": 0.78, "0 to 0.3 eV": 0.2, "0 to 1.5 eV": 0.32}, "shares_at_the_fermi_level_percent": {"U 5f": 79, "Ru 4d": 14, "U 6d": 3, "H 1s": 2, "the rest": 1}, "states_at_the_fermi_level_per_eV_per_atom_of_its_element": {"U 6d": 0.077, "U 5f": 1.9, "Ru 4d": 0.34, "H 1s": 0.011}}, "structure": {"cell": {"a": 3.811, "b": 4.73, "c": 6.759}, "sites": [["U", "2a", 0, 0, 0], ["Ru", "2c", 0.5, 0.5, 0], ["H", "2d", 0.5, 0, 0.5], ["H", "8l", 0, 0.263, 0.33]], "relaxed_in": "r²SCAN", "starting_structure": "a calculated one from the Alexandria database"}, "ground_state": {"method": "r²SCAN", "program": "our DFT code", "energy_above_hull_meV_per_atom": 0, "magnetic_order": "antiferromagnetic"}, "notes_on_the_results": {"notes": ["Within 1.5 eV of the Fermi level the density of states, per eV and atom and averaged over about 0.1 eV, is highest (0.88) at −0.20 eV. It stays above half of that from −0.42 to −0.03 eV. Within 1.5 eV of the Fermi level it is lowest (0.048) at −1.20 eV.", "The remaining notes are on the crystal's structure and ground state.", "The ground state's moments on uranium are the spins alone, without the orbital moments that spin–orbit coupling brings. The real moments on uranium, and their order, may be quite different, and in many such metals they vanish."]}, "run_times": {"this_property": ["Our DFT code, r²SCAN single point with density of states (14 atoms, 432 k-points, 2,380-point k-mesh for the density of states, spin-polarised): 48 s on 16 vCPUs (Intel Xeon)."]}}